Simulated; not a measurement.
{"material": "amorphous In₆₃Sn₃₇ oxide", "family": "amorphous oxide semiconductors", "design": {"base": "Sn", "second": "In", "second_percent": 63, "third": null, "third_percent": 0, "fourth": null, "fourth_percent": 0}, "nominal_atomic_percent": {"In": 23.46, "O": 62.76, "Sn": 13.78}, "method": "The learned potential PET-MAD-S 1.6 cooled 6 melts of about 102 atoms (starting temperature 3400 to 4000 K) at 75 to 89 K/ps, with its pressure corrected to DFT's, to 45% of their starting temperature, and then to 300 K in a few ps. r²SCAN+rVV10 then relaxed each glass's atoms and volume at 0 K. Springs kept the hot anions from pairing. So fast a quench leaves more disorder than a real glass has, and the composition may really crystallise or unmix. VASP then calculated the cells in r²SCAN+rVV10 at one k-point, without spin. A cell counts as relaxed if no force is over 0.15 eV/Å. A learned potential proposes how the ions follow a strain or a field, and directions in which it slides are pinned. That can leave one cell's modulus a fifth too high. The moduli are Voigt's averages, an upper bound. Neighbours are counted within 1.32 times the cation's usual distance to its three nearest anions, and their means are over the cations. The mean bond length averages each kind of bond's median. The formation energy is from the elements' crystals and molecules, whose runs had their own cutoff and k-meshes, with no correction. The electrons' responses are plain r²SCAN's. ε∞ is from our DFT code, by perturbation theory on a 3×3×3 mesh, with the cells as VASP had relaxed them. The ions' part of κ is VASP's, with Born charges from a finite field at one k-point. The spectrum is VASP's, of independent electrons on a 3×3×3 mesh, with the empty bands raised by HSE06's shift. Tauc's line is fitted where α is 30,000 to 200,000 per cm, and no gap is given where it ends well below the cells' lowest transitions. The index is at 633 nm, from our DFT code's ε∞, with that spectrum's dispersion.", "check_against_measurements": {"summary": "Against measurements on dense films and bulk glasses of oxides and oxynitrides, this method's mean error, and its root-mean-square error in a change, were: density 1% low and 5% (45 cases); Young's modulus 18% low and 21% (29 cases); index 1% high and 3% (34 cases); dielectric constant κ 3% low and 37% (76 cases); Tauc gap 13% low and 23% (31 cases, and 1 with no value). Over amorphous materials of all sorts, they were 1% high and 2% for 50 bond lengths, and 1% high and 13% for 53 coordination numbers. No formation energy or thermal conductivity was compared. Those cases had ε∞ from VASP's finite field at one k-point, so the index and κ with our DFT code's ε∞ haven't been compared with measurements.", "properties": {"density": {"bar": "met", "least_change_taken_as_resolved": "12%"}, "Young's modulus": {"bar": "missed, with an error in a change of 21% (23% among films), against a bar of 11% and 64% for predicting no change", "least_change_taken_as_resolved": "26%"}, "refractive index": {"bar": "missed, with an error in a change of 4.1% among films, against a bar of 3.5% and 19% for predicting no change", "least_change_taken_as_resolved": "7%"}, "dielectric constant κ": {"bar": "missed, with an error in a change of 37% (45% among films), against a bar of 15% and 90% for predicting no change", "least_change_taken_as_resolved": "57%"}, "mean bond length": {"bar": "missed, with an error in a change of 2.7% among films, against a bar of 2% and 22% for predicting no change", "least_change_taken_as_resolved": "4%"}, "mean coordination number": {"bar": "missed, with an error in a change of 13% (15% among films), against a bar of 10% and 69% for predicting no change", "least_change_taken_as_resolved": "17%"}}}, "density_g_per_cm3": {"mean": 6.773, "standard_error": 0.048, "cells": 6}, "youngs_modulus_gpa": {"mean": 119.102, "standard_error": 3.02, "cells": 6}, "refractive_index": {"mean": 2.182, "standard_error": 0.008, "cells": 4}, "static_dielectric_constant": {"mean": 16.405, "standard_error": 0.346, "cells": 4}, "mean_coordination": {"mean": 5.711, "standard_error": 0.021, "cells": 6}, "mean_bond_length_angstrom": {"mean": 2.123, "standard_error": 0.001, "cells": 6}, "formation_energy_ev_per_atom": {"mean": -1.778, "standard_error": 0.005, "cells": 6}, "reuss_lower_bound_on_youngs_modulus_gpa": 111.532, "neighbours": {"In": {"O": {"number": 5.646, "median_distance_angstrom": 2.157}}, "O": {"In": {"number": 2.117, "median_distance_angstrom": 2.157}, "Sn": {"number": 1.273, "median_distance_angstrom": 2.066}}, "Sn": {"O": {"number": 5.821, "median_distance_angstrom": 2.066}}}, "notes_on_the_results": {"remarks": ["HSE06's highest filled and lowest empty levels at Γ, which may be a defect's, lie 1.76, 2.00, 2.16, 2.26 eV apart in the cells. It puts the six levels on each side of the gap 1.09 eV further apart, on average, than r²SCAN does.", "No Tauc gap is given, since the fitted line ends below the cells' lowest transitions.", "The cells' own indices are 2.190, 2.193, 2.157, 2.187, and those cells' mean density is 6.827 g/cm³."]}, "run_times": ["r²SCAN response to a field in our DFT code, 4 runs (102 atoms): 29 to 33 s each on one H100."]}